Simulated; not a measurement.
{"formula": "NbRhSb", "space_group": "F-43m", "property": "relaxed structure and formation energy", "method": {"name": "r²SCAN", "program": "dft", "known_error": "On compounds other than oxides and halides in our tests, it missed measured formation enthalpies by 0.06 eV per atom and volumes by 1.6% on average."}, "notes": ["A learned potential took the relaxation's first steps, and DFT finished it. No distortion of lower symmetry was looked for, except any that an order of spins or orbitals brings, so the crystal may be unstable against one.", "The values with spin–orbit coupling rest on a further run, with no atom moved and the spins started along c. All the others leave it out.", "The hull is built from a list of measured and predicted phases of these elements, in the same method. Most of those were relaxed by a learned potential and then loosely by DFT, which in a few left the potential's cell as it was.", "In our tests the cohesive energies of 22 transition metals missed by 0.4 eV per atom on average, and a compound carries its elements' errors in proportion.", "The states at the Fermi level are averaged over about 0.1 eV.", "The formation energy is relative to bcc Nb, fcc Rh and rhombohedral Sb.", "r²SCAN can give a metal moments that are too large, or that the real one lacks, and can choose the wrong order."], "caution": "Some of these results are doubtful; see the notes after them.", "structure": {"cell": {"a": 6.191}, "sites": [["Nb", "4a", 0, 0, 0], ["Rh", "4c", 0.25, 0.25, 0.25], ["Sb", "4b", 0.5, 0.5, 0.5]], "relaxed_in": "r²SCAN", "before_relaxation": {"source": "a calculated one from the Materials Project", "space_group": "F-43m", "cell": {"a": 6.235}, "sites": [["Nb", "4a", 0, 0, 0], ["Rh", "4c", 0.25, 0.25, 0.25], ["Sb", "4b", 0.5, 0.5, 0.5]]}}, "values": {"formation_energy_eV_per_atom": -0.443, "energy_above_hull_meV_per_atom": 160, "cohesive_energy_eV_per_atom": 5.25, "band_gap_eV": 0.0, "states_at_fermi_level_per_eV_per_atom": 0.63, "unenhanced_sommerfeld_coefficient_mJ_per_K2_per_mol_of_atoms": 1.49, "density_g_per_cm3": 8.89, "volume_Å3_per_atom": 19.77, "magnetic_order": "ferromagnetic", "kind_of_order_is_decided_in_this_method": true, "net_moment_μB_per_formula_unit": 0.99, "formation_energy_with_spin_orbit_eV_per_atom": -0.439, "band_gap_with_spin_orbit_eV": 0.0, "states_at_fermi_level_with_spin_orbit_per_eV_per_atom": 0.64, "dimensions_of_bonding": 3, "is_polar": false, "nearest_neighbours_Å": {"Nb–Rh": 2.68, "Rh–Sb": 2.68}, "neighbours": {"Nb": "4 Rh at 2.68 Å and 6 Sb at 3.10 Å", "Rh": "4 Nb at 2.68 Å and 4 Sb at 2.68 Å", "Sb": "4 Rh at 2.68 Å and 6 Nb at 3.10 Å"}, "lowest_mixture_of_other_formulas": [{"formula": "Nb4Rh5Sb5", "space_group": "I-4", "share_of_atoms": 0.889, "formation_energy_eV_per_atom": -0.632, "structure_is_from": "OQMD"}, {"formula": "Nb3Sb", "space_group": "Pm-3n", "share_of_atoms": 0.064, "formation_energy_eV_per_atom": -0.364, "structure_is_from": "the Materials Project"}, {"formula": "Nb2Rh", "space_group": "P4_2/mnm", "share_of_atoms": 0.048, "formation_energy_eV_per_atom": -0.365, "structure_is_from": "Alexandria"}], "energy_above_that_mixture_meV_per_atom": 160}, "notes_on_the_results": {"notes": ["Learned potentials relaxed some other structures of this formula and put them higher, and DFT didn't calculate them, so one may still be lower. The nearest is in space group Pnma, and is estimated to lie about 50 meV per atom higher.", "The relaxed crystal is itself among the listed phases, one from the Materials Project, and the Materials Project or the COD lists a sample in its space group."]}, "run_times": {"relaxation_and_ground_state": ["r²SCAN single point, 8 runs: from 2 s (3 atoms, 9×9×9 k-mesh, light settings) to 77 s (12 atoms, 256 k-points, spin-polarised, light settings) on 4 vCPUs, summing to 3.6 min.", "r²SCAN single point (12 atoms, 256 k-points, spin-polarised, light settings): 27 s on 16 vCPUs (AMD EPYC).", "r²SCAN relaxation (3 atoms, 9×9×9 k-mesh, spin-polarised, 4 steps): 18 s on 4 vCPUs (AMD EPYC).", "r²SCAN relaxation (3 atoms, 15×15×15 k-mesh, spin-polarised, 4 steps): 25 s on 16 vCPUs (AMD EPYC).", "r²SCAN single point with band energies, 3 runs (3 atoms, 15×15×15 k-mesh, spin-polarised): from 34 s (bands at 132 k-points) to 56 s (bands at 15 k-points) on 4 vCPUs, summing to 2.4 min.", "r²SCAN single point with density of states (3 atoms, 13×13×13 k-mesh, spin-polarised): 50 s on 4 vCPUs (Intel Xeon).", "r²SCAN+SOC single point with density of states (3 atoms, 13×13×13 k-mesh): 4.1 min on 4 vCPUs (Intel Xeon).", "Together these used 59 vCPU-minutes."]}}